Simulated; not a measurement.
{"formula": "Li8PtO6", "space_group": "R-3", "property": "spin–orbit splittings at the band edges", "method": {"name": "r²SCAN with spin–orbit coupling", "program": "dft", "known_error": "In our tests on 11 semiconductors with no atom heavier than tellurium, r²SCAN's split-off energies were typically 5% under the measured ones (in Carrier and Wei, arXiv:cond-mat/0403409), while its gaps are usually too narrow, and its spin splittings have had only one test against measurement (Sakano et al., arXiv:1205.3005)."}, "notes": ["The bands, and so the gap, were made self-consistent with spin–orbit coupling, with no atom moved.", "The crystal has an inversion, which with time reversal keeps every level twofold, so no band's spins are split.", "Coordinates of k are in the reciprocal axes of the conventional cell.", "The remaining notes are on the crystal's structure and ground state.", "In our tests on compounds of Rh, Ir, Pd, Pt or Au with oxygen or a halogen, the gap in r²SCAN was typically 30 to 50% narrower than HSE06's, which may itself be too wide."], "values": {"r²SCAN_gap_without_the_coupling_eV": 2.67, "r²SCAN_gap_with_the_coupling_eV": 2.64, "valence_top_at": "zone-boundary point k = (0, 0.5, 1)", "conduction_bottom_at": "zone-boundary point k = (0, 0.5, 1)", "valence_spin_splitting_meV": 0, "valence_spin_splitting_coefficient_α_eV_Å": 0, "conduction_spin_splitting_meV": 0, "conduction_spin_splitting_coefficient_α_eV_Å": 0}, "structure": {"cell": {"a": 5.391, "c": 14.95}, "sites": [["Li", "6c", 0, 0, 0.3424], ["Li", "18f", 0.0172, 0.3158, 0.2158], ["Pt", "3a", 0, 0, 0], ["O", "18f", 0.0122, 0.3168, 0.0803]], "relaxed_in": "r²SCAN", "starting_structure": "a calculated one from the Materials Project"}, "ground_state": {"method": "r²SCAN", "program": "dft", "energy_above_hull_meV_per_atom": 0, "magnetic_order": "none"}, "notes_on_the_results": {"notes": ["Without the coupling, neither edge is a threefold level that lies clear of the other bands, so no split-off energy is given."]}, "run_times": {"this_property": ["r²SCAN+SOC single point with band energies (15 atoms, 81 k-points, with a search for the band edges over many further k-points): 9 s on 16 vCPUs (AMD EPYC)."]}}